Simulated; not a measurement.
{"formula": "Ag2In2SiS6", "space_group": "Cc", "property": "quasiparticle band gap", "method": {"name": "G₀W₀ from r²SCAN with the DFT code's correction for the incomplete basis, without phonons or spin–orbit coupling, but for the values that name the coupling", "program": "The DFT code, with the basis correction from", "known_error": "In our tests on 29 compounds of Ag, G₀W₀ from r²SCAN with the basis correction and the self-energy's diagonal alone missed 16 measured band gaps by 0.2 eV on average (by 7% in the median) and by 0.4 at worst, and was too wide in 4 and too narrow in 12. It lay from 0.27 eV below to 0.70 eV above the 13 measured optical gaps, which excitons can lower, and differed from them by 9% in the median. Spin–orbit coupling was included in those tests."}, "notes": ["For the gap with spin–orbit coupling, each band edge is moved as the coupling moves it in r²SCAN.", "Excitons absorb light below this gap: by some tens of meV in a covalent semiconductor, by up to several tenths of an eV in an oxide, and by 1 to 4 eV where molecular ions or separate groups, such as NO₂⁻ or VO₄³⁻, hold them."], "structure": {"cell": {"a": 12.247, "b": 7.209, "c": 12.225, "beta": 109.39}, "sites": [["Ag", "4a", 0, 0.0871, 0], ["Ag", "4a", 0.1998, 0.2908, 0.6515], ["In", "4a", 0.019, 0.4055, 0.3023], ["In", "4a", 0.3388, 0.0616, 0.0001], ["Si", "4a", 0.2722, 0.2327, 0.2445], ["S", "4a", 0.0087, 0.2633, 0.4838], ["S", "4a", 0.2021, 0.2564, 0.0613], ["S", "4a", 0.2011, 0.003, 0.7994], ["S", "4a", 0.2231, 0.474, 0.3183], ["S", "4a", 0.393, 0.2293, 0.6156], ["S", "4a", 0.4551, 0.2401, 0.2957]], "relaxed_in": "r²SCAN", "starting_structure": "a calculated one from the Materials Project"}, "values": {"band_gap_eV": 2.5, "gap_type": "direct", "valence_top_at": "Γ", "conduction_bottom_at": "Γ", "least_direct_gap_eV": 2.5, "numerical_error_eV": 0.25, "quasiparticle_weight_at_valence_top": 0.76, "quasiparticle_weight_at_conduction_bottom": 0.8, "gap_between_the_same_states_in_r²SCAN_eV": 1.45, "gap_between_the_same_states_with_bare_exchange_eV": 8.5, "band_gap_with_spin_orbit_eV": 2.49, "least_direct_gap_with_spin_orbit_eV": 2.49}, "measured": ["Measured: band gap 2.0 eV (monoclinic).", "Measured: band gap 2.41 eV (monoclinic).", "Measured: optical gap 2.0 eV (single crystal, 300 K, at fixed absorption level 300 cm-1, optical transmission).", "Measured: optical gap 2.0 eV (single crystal, 300 K).", "Measured: optical gap 2.06 eV (single crystal, 200 K)."], "ground_state": {"method": "r²SCAN", "program": "dft", "energy_above_hull_meV_per_atom": 0, "band_gap_eV": 1.45, "magnetic_order": "none"}, "notes_on_the_results": {"notes": ["On 15 k-points, with the screening and the empty bands cut off at 100 eV, G₀W₀'s gap is an unconverged 2.14 eV between the final edge states. Extrapolating the mesh, from 4 and 15 points, changes that by +0.04 eV. The DFT code's own correction for the incomplete basis, taken from two further runs on that finer mesh, one without it and one with it and with the program's own choice of bands and screening cutoff, changes it by +0.31 eV. The numerical error is about ±0.25 eV, mostly from the basis. The basis's share of that error isn't measured for this crystal, but is taken as 40% of the correction, and at least 0.25 eV.", "The compact d levels of Ag converge very slowly with the basis in GW, so where they form a band edge, the gap rests on the DFT code's correction for that basis, and may be off by a few tenths of an eV.", "Spin–orbit coupling changes r²SCAN's gap by under 0.02 eV.", "As is usual, this G₀W₀ takes only the self-energy's diagonal, and linearises the quasiparticle equation. The weights Z are from the runs without the basis correction.", "The DFT code gives the quasiparticle levels and their correction for the basis, and our own scripts extrapolate them in k-points and interpolate them onto a denser mesh of k-points."]}, "run_times": {"this_property": ["G₀W₀@r²SCAN quasiparticle energies with their ground state (22 atoms, 4 k-points, 1,260 bands, 100 eV screening cutoff): 39 s on 4 vCPUs (AMD EPYC).", "G₀W₀@r²SCAN quasiparticle energies with their ground state (22 atoms, 15 k-points, 1,260 bands, 100 eV screening cutoff): 66 s on 16 vCPUs (AMD EPYC).", "r²SCAN single point with band energies (22 atoms, 24 k-points, bands at 6 k-points): 25 s on 4 vCPUs (AMD EPYC).", "G₀W₀@r²SCAN quasiparticle energies without the basis correction, with their ground state (22 atoms, 15 k-points, 1,260 bands, 100 eV screening cutoff): 13 min on 4 vCPUs (Intel Xeon).", "G₀W₀@r²SCAN quasiparticle energies with the basis correction, with their ground state (22 atoms, 15 k-points, 717 bands, 100 eV screening cutoff): 10 min on 4 vCPUs (Intel Xeon).", "r²SCAN+SOC single point with band energies (22 atoms, 24 k-points, with a search for the band edges over many further k-points): 40 s on 16 vCPUs (AMD EPYC).", "Together these used 2.1 vCPU-hours."]}}